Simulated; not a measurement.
{"formula": "SrAuSn3", "space_group": "Cmmm", "property": "orbital make-up of the electronic states", "method": {"name": "r²SCAN, with Löwdin's projections of the states", "program": "our DFT code", "known_error": "In our tests on 61 crystals, our DFT code and VASP agreed within 0.05 eV on a centre and 1 point on a share nine times in ten, but another choice of orbitals often changes a share by 10 to 60% of itself, and typically moves a centre by 0.1 eV, or by 0.3 for an early metal's d and 0.7 for a metal's p."}, "notes": ["Our DFT code projects the states on free atoms' orbitals, made orthogonal by Löwdin's method, and our own script averages over energy, so counts and shares are approximate.", "A shell's centre is the mean energy of the middle 80% of its filled states, over all its element's atoms, and its marks are the means around their 10% and 90% points. Its count includes its share of the bonds, so a formally empty shell has one too.", "Energies are from the Fermi level, and states are counted down to −12 eV, or −17 for Sn 5s and Sn 5p. A shell may have gaps between its marks, so its centre is a mean and needn't be a level. Weight in a distant band can pull a mark far out, and the centre too.", "Densities of states are of both spins, and are converged to about 5%, except beside narrow peaks and in dips. Those at the Fermi level are averaged over about 0.1 eV, so beside a steep edge they take in its tail.", "The rest of the states lies in shells that aren't named, such as most elements' outer s, or in no orbital, as between the atoms. Most metals' empty p shells aren't projected on, so their neighbours' counts and shares take in part of that weight.", "The empty d shell of Sr is projected on for the shares, and not for the counts.", "The d shell of Sr is wide enough to take in part of the neighbours' states, so its weight at the Fermi level can be too high.", "These states are calculated without spin–orbit coupling, which would split Au 5d and Sn 5p.", "The remaining notes are on the crystal's structure and ground state.", "r²SCAN puts grey tin, the reference for Sn, about 0.1 eV per atom too far below white tin, the metal (against the real difference in Mehl et al., arXiv:2010.07168). So a metal's formation energy can be about 0.1 eV too high for each Sn atom, as our fit to measured intermetallics also finds, with a wide scatter. That changes its energy above the hull only where elemental Sn is a competing phase."], "structure": {"cell": {"a": 4.706, "b": 25.361, "c": 4.723}, "sites": [["Sr", "4i", 0, 0.1679, 0], ["Au", "4j", 0, 0.3851, 0.5], ["Sn", "4i", 0, 0.4433, 0], ["Sn", "4j", 0, 0.0567, 0.5], ["Sn", "4j", 0, 0.2805, 0.5]], "relaxed_in": "r²SCAN", "starting_structure": "a calculated one from the Alexandria database"}, "values": {"filled_shells": {"Au 5d": {"electrons_per_atom": 9.6, "centre_eV": -5.53, "lower_mark_eV": -6.6, "upper_mark_eV": -4.1}, "Sn 5s": {"electrons_per_atom": 1.5, "centre_eV": -7.63, "lower_mark_eV": -10.0, "upper_mark_eV": -2.8}, "Sn 5p": {"electrons_per_atom": 2.9, "centre_eV": -3.08, "lower_mark_eV": -7.3, "upper_mark_eV": -0.8}}, "states_at_the_fermi_level_per_eV_per_atom": 0.3, "mean_states_per_eV_per_atom_in_ranges_from_the_fermi_level": {"−1.5 to 0 eV": 0.36, "−0.3 to 0 eV": 0.33, "0 to 0.3 eV": 0.32, "0 to 1.5 eV": 0.44}, "shares_at_the_fermi_level_percent": {"Sn 5p": 55, "Sr 4d": 21, "Sn 5s": 12, "Au 5d": 5, "the rest": 7}, "states_at_the_fermi_level_per_eV_per_atom_of_its_element": {"Sr 4d": 0.32, "Au 5d": 0.074, "Sn 5s": 0.062, "Sn 5p": 0.28}}, "ground_state": {"method": "r²SCAN", "program": "our DFT code", "energy_above_hull_meV_per_atom": 49, "magnetic_order": "none"}, "notes_on_the_results": {"notes": ["Within 1.5 eV of the Fermi level the density of states, per eV and atom and averaged over about 0.1 eV, is highest (0.59) at the upper end of that range. Within 1.5 eV of the Fermi level it is lowest (0.29) at −0.75 eV."]}, "run_times": {"this_property": ["Our DFT code, r²SCAN single point with density of states, 2 runs (10 atoms, 8×8×8 k-mesh, 14×14×14 k-mesh for the density of states): 64 to 66 s each on 16 vCPUs (AMD EPYC).", "Of these, the runs added for the analysis of the shells (methods run: r²SCAN) used 18 vCPU-minutes.", "Of these, the runs added for the analysis of the Fermi level (methods run: r²SCAN) used 17 vCPU-minutes.", "A calculation may also rest on runs that weren't added for it."]}}